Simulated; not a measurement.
{"formula": "CdHPO3", "space_group": "R-3", "property": "band gap under pressure", "method": {"name": "r²SCAN, from cells of slightly less and more volume with the shape and atoms relaxed, at 0 K", "program": "dft", "known_error": "In our tests of r²SCAN on nine mostly stiff crystals without moments, the gap's dE/d ln V was on average 1.0 eV from the measured one and its dE/dP 7 meV per GPa, though a soft crystal's error per GPa can be many times that."}, "notes": ["The remaining notes are on the crystal's structure and ground state.", "The gap in r²SCAN is typically 20 to 30% too narrow, by our tests."], "values": {"gap_slope_with_pressure_meV_per_GPa": 33.2, "gap_slope_with_log_volume_eV": -2.24, "least_direct_gap_slope_with_log_volume_eV": -3.58, "hydrostatic_bulk_modulus_GPa": 67.4}, "structure": {"cell": {"a": 13.575, "c": 8.393}, "sites": [["Cd", "18f", 0.0488, 0.271, 0.0937], ["H", "18f", 0.022, 0.9092, 0.3839], ["P", "18f", 0.0218, 0.1876, 0.7133], ["O", "18f", 0.0123, 0.732, 0.3636], ["O", "18f", 0.0322, 0.8527, 0.1221], ["O", "18f", 0.0888, 0.8488, 0.7203]], "relaxed_in": "r²SCAN", "starting_structure": "a measured one from the Crystallography Open Database"}, "ground_state": {"method": "r²SCAN", "program": "dft", "energy_above_hull_meV_per_atom": 0, "band_gap_eV": 4.17, "magnetic_order": "none"}, "notes_on_the_results": {"notes": ["With 2% less and more volume (steps of 0.02 in ln V), and the shape and atoms relaxed, the pressure changes by +1.41 and −1.28 GPa, which is a bulk modulus of 67.4 GPa. Each 1% of volume changes a by 0.33% and c by 0.34%.", "The r²SCAN gap changes by +42 meV when squeezed and by −47 meV when stretched, so dE/d ln V is −2.24 eV and dE/dP is 33.2 meV per GPa.", "The least direct gap changes by +69 meV when squeezed and by −74 meV when stretched, so its dE/d ln V is −3.58 eV and its dE/dP is 53.1 meV per GPa."]}, "run_times": {"this_property": ["r²SCAN relaxation in a fixed cell, 5 runs (36 atoms, 5×5×5 k-mesh): from 17 s (2 steps) to 33 s (5 steps) on 16 vCPUs (AMD EPYC), summing to 2.1 min.", "r²SCAN single point with band energies, 3 runs (36 atoms, 3×3×3 k-mesh, bands at 30 k-points): 9 to 12 s each on 16 vCPUs (AMD EPYC), summing to 32 s.", "Together these used 42 vCPU-minutes."]}}